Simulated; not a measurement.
{"formula": "NbS2Br2", "space_group": "C2/m", "property": "one free layer's structure and bands, and the energy to peel it off the crystal", "method": {"name": "r²SCAN+rVV10, with HSE06 for the gap that is marked so", "program": "dft", "known_error": "In our tests its exfoliation energies lay within the wide scatter of measurements for three crystals and 35% under the one measurement for a fourth, the gaps of 11 monolayers were on average a fifth narrower than tunnelling spectra give on a substrate (which itself narrows them), and the ionisation energies of three dichalcogenides were within 0.15 eV of the usual values on a substrate, so that with the narrow gaps their affinities came out 0.4 to 0.6 eV too large, while wide-gap BN's ionisation energy was 1.5 eV too small. Those tests were all without HSE06."}, "notes": ["Here k is in the reciprocal vectors of the layer's cell.", "The layer's values leave out spin–orbit coupling.", "The shortest contact between the crystal's layers is S–S.", "The layer was relaxed with about 14 Å of vacuum between its images, keeping its symmetry, and wasn't tested for distortions or unstable vibrations. Its cell is converged to about 0.3% by its stress, with any steps made between relaxations in fixed cells.", "The space group and the ground state are the bulk crystal's, as are the sizes of the errors in the later notes, though their warnings about the method hold for the layer too.", "The remaining notes are on the crystal's structure and ground state.", "The gap in r²SCAN+rVV10 is typically 20 to 30% too narrow, by our tests."], "caution": "Some of these results are doubtful; see the notes after them.", "values": {"exfoliation_energy_meV_per_Å2": 14.5, "exfoliation_energy_meV_per_atom": 54, "layer_band_gap_eV": 1.88, "layer_gap_is_direct": null, "layer_least_direct_gap_eV": 1.9, "layer_least_direct_gap_at": "k = (0.5, −0.5)", "layer_band_gap_hse06_eV": 2.62, "layer_ionisation_energy_eV": 5.9, "layer_electron_affinity_eV": 4.02, "layer_magnetic_order": "none", "layer_thickness_between_outermost_nuclei_Å": 4.06, "layer_strain_when_freed_percent": {"least": -0.2, "greatest": 0.3}, "layer_spacing_in_the_crystal_Å": 6.49, "shortest_contact_between_layers_Å": 3.68}, "structure": {"free_layer": {"layer_group_in_its_standard_setting": "c2/m11", "cell": {"a": 6.56, "b": 6.56, "gamma": 119.47}, "columns": ["element", "x", "y", "height_Å"], "atoms": [["Nb", 0.1258, 0.8742, 0.0], ["Nb", 0.8742, 0.1258, 0.0], ["S", 0.9704, 0.9704, -2.031], ["S", 0.7229, 0.7229, -0.859], ["S", 0.2771, 0.2771, 0.859], ["S", 0.0296, 0.0296, 2.031], ["Br", 0.1107, 0.5176, -1.545], ["Br", 0.5176, 0.1107, -1.545], ["Br", 0.4824, 0.8893, 1.545], ["Br", 0.8893, 0.4824, 1.545]], "relaxed_in": "r²SCAN+rVV10"}, "bulk_crystal": {"cell": {"a": 6.593, "b": 11.357, "c": 6.918, "beta": 110.16}, "sites": [["Nb", "4g", 0, 0.1256, 0], ["S", "4i", 0.1419, 0, 0.3131], ["S", "4i", 0.3261, 0, 0.1338], ["Br", "8j", 0.2302, 0.2036, 0.7635]], "relaxed_in": "r²SCAN+rVV10", "starting_structure": "a calculated one from the Materials Project"}}, "ground_state": {"method": "r²SCAN+rVV10", "program": "dft", "energy_above_hull_meV_per_atom": 0, "magnetic_order": "none"}, "notes_on_the_results": {"notes": ["The layer's gap comes out indirect, with its valence top at a point near k = (0.33, −0.33) and its conduction bottom at k = (0.5, −0.5), but by under 0.1 eV, too little for the method to settle.", "In HSE06, by the DFT code, at the same positions and without spin–orbit coupling, the layer's gap is 2.62 eV, direct or nearly so. The crystal's gap in HSE06 is 2.34 eV."]}, "run_times": {"this_property": ["r²SCAN+rVV10 single point, 10 runs (10 atoms): from 8 s to 15 s (both of those: 80 k-points) on 4 vCPUs (AMD EPYC), summing to 1.9 min.", "r²SCAN+rVV10 relaxation in a fixed cell, 4 runs (10 atoms, 16 k-points, cell with vacuum): from 7 s (6 steps) to 8 s (5 steps) on 16 vCPUs (AMD EPYC), summing to 30 s.", "r²SCAN+rVV10 single point with band energies, 2 runs (10 atoms, 16 k-points, cell with vacuum): 7 s (bands at 43 k-points) and 8 s (bands at 38 k-points) on 16 vCPUs (AMD EPYC).", "HSE06 single point with band energies (10 atoms, 12 k-points, bands at 3 k-points, cell with vacuum): 17 s on 32 vCPUs (AMD EPYC).", "HSE06 single point with band energies (10 atoms, 36 k-points, bands at 5 k-points): 14 s on 16 vCPUs (AMD EPYC).", "Together these used 32 vCPU-minutes."]}}